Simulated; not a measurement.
{"formula": "NaAs", "space_group": "P2_1/c", "property": "Bader charges", "method": {"name": "r²SCAN, with Bader's analysis of the density", "program": "our DFT code", "known_error": "In our tests on over 100 crystals, our DFT code's and VASP's mean charges of an element differed by 0.01 e in the median, and by about 0.3 e at most, in perchlorates, where our DFT code's match a calculation with all the electrons."}, "notes": ["A Bader charge is not an oxidation state: in a salt it's usually smaller, and in an alloy it also counts how the atoms share the space.", "Our own script averages the atoms' charges, and gives any maximum of the density on a bond between two like atoms of a non-metal or metalloid to those atoms."], "structure": {"cell": {"a": 6.226, "b": 5.848, "c": 11.52, "beta": 116.74}, "sites": [["Na", "4e", 0.2193, 0.11, 0.3301], ["Na", "4e", 0.2348, 0.6627, 0.5323], ["As", "4e", 0.3138, 0.161, 0.619], ["As", "4e", 0.3188, 0.6068, 0.2888]], "relaxed_in": "r²SCAN", "starting_structure": "a calculated one from the Materials Project"}, "values": {"mean_charges_e": {"Na": 0.83, "As": -0.83}, "mean_basin_volumes_Å3": {"Na": 10.2, "As": 36.6}}, "ground_state": {"method": "r²SCAN", "program": "our DFT code", "energy_above_hull_meV_per_atom": 0, "magnetic_order": "none"}, "notes_on_the_results": {"notes": ["The remaining notes are on the crystal's structure and ground state.", "At its size, the gap in r²SCAN is typically 20 to 40% too narrow, by our tests, and can be under half the real one."]}, "run_times": {"this_property": ["Our DFT code, r²SCAN single point with Bader charges (16 atoms, 120 k-points): 13 s on 16 vCPUs (AMD EPYC)."]}}